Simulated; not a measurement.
{"formula": "BaTi2O5", "space_group": "Pnma", "property": "point defect", "of": {"defect": "interstitial H"}, "method": {"name": "HSE06 supercell at one k-point, with the atoms held where r²SCAN left them after a search in PBEsol, and corrected for its size", "program": "VASP 6.6.1, with our DFT code for the band gap and the permittivities, and pydefect 0.10.1 for the correction", "known_error": "This sort of defect wasn't checked systematically, but donors' levels deeper than 0.1 eV were 0.3 eV from measured ones on average, and anion vacancies' 0.5 eV."}, "notes": ["Charges from +1 to −1 were calculated, in a supercell of 96 atoms whose images lie 10.3 Å apart. There, at one mean-value k-point, away from Γ, VASP relaxed eleven defect structures with PBEsol, and then, with r²SCAN, the best at each charge that the defect held. A relaxation stops, often at its first step in the second functional, once it is predicted to gain under 4 meV more in the first or 8 meV in the second, and that gain is counted. One that runs out of steps may have up to 50 meV left. The size correction (after Kumagai and Oba) uses a static permittivity of 15 to 25 by axis.", "Only its likeliest places were calculated, so a lower one may have been missed. Only the nearest neighbours are listed, so longer bonds may be left out.", "In such a compound of Ti, HSE06's gap may be too wide as well as too narrow, and the levels' depths err with it.", "The remaining notes are on the crystal's structure and ground state.", "In a wide-gap oxide of Ti, V, Nb, Ta, Mo or W, the gap in r²SCAN is typically 0 to 15% below the measured edge of absorption, by our tests."], "caution": "Some of these results are doubtful; see the notes after them.", "values": {"host_band_gap_eV": 4.54, "stable_charges": [1, 0], "transition_levels": [{"charges": "+1/0", "above_valence_band_eV": 3.74, "below_conduction_band_eV": 0.79}]}, "structure": {"cell": {"a": 10.304, "b": 3.919, "c": 10.913}, "sites": [["Ba", "4c", 0.05, 0.25, 0.177], ["Ti", "4c", 0.1468, 0.25, 0.5923], ["Ti", "4c", 0.2662, 0.25, 0.8974], ["O", "4c", 0.0996, 0.25, 0.9246], ["O", "4c", 0.1992, 0.25, 0.417], ["O", "4c", 0.2654, 0.25, 0.7201], ["O", "4c", 0.3258, 0.25, 0.0694], ["O", "4c", 0.4893, 0.25, 0.8508]], "relaxed_in": "r²SCAN", "starting_structure": "a calculated one from the Materials Project"}, "ground_state": {"method": "r²SCAN", "program": "our DFT code", "energy_above_hull_meV_per_atom": 1, "magnetic_order": "none"}, "notes_on_the_results": {"notes": ["VASP then ran HSE06 on three of the defect's structures and on the perfect cell, with the atoms held. Those are the states that were stable in r²SCAN or might become so, and the hybrid hasn't tested any other charge. The valence-band top is the perfect cell's highest level, moved by r²SCAN's step from its k-point to the true top, and the gap of 4.5 eV is HSE06's by our DFT code.", "As the Fermi level rises through the gap, the defect's charge goes from +1 to 0. (+1/0) lies 3.74 eV above the valence-band top and 0.79 eV below the conduction-band bottom. No negative state was found to be stable in the gap (though the crossing (0/−1) lies only 0.04 eV inside the conduction band).", "Counting from the valence-band top, the study from r²SCAN's energies, in the same gap, has (+1/0) at 3.77 eV; (0/−1) unsettled at 4.34 eV. That study's energy at a charge of 0 isn't plain r²SCAN's, whose self-interaction tends to spread a carrier. The trapped electron's energy is taken from its orbital, as calculated in the same structure without that carrier.", "At a charge of +1, it has 1 O at 0.97 Å. At a charge of 0, with one unpaired electron and 85% of the atoms' spin on one Ti, it has 1 O at 0.97 Å.", "At a charge of 0, HSE06 leaves a force of 0.7 eV/Å, net of any in the perfect cell, on an atom, so that state might gain up to some tenths of an eV by relaxing. With self-interaction taken out, the study in r²SCAN traps an electron 0.76 eV from the conduction-band bottom, at a charge of 0. Methods can differ by half an eV or more on such a carrier, even on one structure."]}, "run_times": {"this_property": ["Our DFT code, r²SCAN single point (32 atoms, 24 k-points): 22 s on 4 vCPUs (AMD EPYC).", "Our DFT code, HSE06 single point with band energies (32 atoms, 12 k-points, bands at 1 k-point): 1.8 min on 16 vCPUs (AMD EPYC).", "Our DFT code, r²SCAN single point with band energies (32 atoms, 48 k-points, bands at 4 k-points): 11 s on 16 vCPUs (AMD EPYC).", "Our DFT code, r²SCAN DFPT Γ-point phonons, permittivity and Born charges with their ground state (32 atoms, 24 k-points, further k-points of its own for the field's response): 1.7 min on 16 vCPUs (AMD EPYC).", "pydefect, finite-size charge corrections, 19 runs: 2 to 5 s each on 4 vCPUs, summing to 49 s.", "Its runs, timed or not, include those on the perfect crystal, and the semilocal search for the defect's structures."]}}